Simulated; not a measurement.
{"formula": "C13H13CuKN2O3S", "space_group": "P-1", "property": "band gap and magnetic moments under pressure", "method": {"name": "r²SCAN+rVV10, from cells of slightly less and more volume with the shape and atoms relaxed, at 0 K", "program": "dft", "known_error": "In our tests of r²SCAN on nine mostly stiff crystals without moments, the gap's dE/d ln V was on average 1.0 eV from the measured one and its dE/dP 7 meV per GPa, though a soft crystal's error per GPa can be many times that, and those tests say nothing of a magnet's slopes."}, "notes": ["Its molecules, chains or layers are only weakly bound to one another, so the modulus, and any slope per GPa, is rough.", "The remaining notes are on the crystal's structure and ground state.", "r²SCAN binds monovalent Cu in oxides too weakly against divalent Cu and the metal, by about 0.1 eV for each Cu atom in our test against measurement. So it makes Cu₂O unstable against CuO and Cu, though the real one is stable.", "Without a U, the gap in r²SCAN+rVV10 of a compound with moments on an open d shell can be several times too narrow.", "r²SCAN+rVV10 can choose the wrong magnetic order, or give one to a crystal that really has none."], "caution": "Some of these results are doubtful; see the notes after them.", "structure": {"cell": {"a": 8.367, "b": 9.53, "c": 9.872, "alpha": 75.9, "beta": 72.57, "gamma": 69.68}, "sites": [["K", "2i", 0.1221, 0.1694, 0.4312], ["Cu", "2i", 0.3299, 0.4485, 0.4163], ["C", "2i", 0.0393, 0.4315, 0.6691], ["C", "2i", 0.0352, 0.9254, 0.8373], ["C", "2i", 0.1035, 0.7728, 0.8311], ["C", "2i", 0.1418, 0.0195, 0.7664], ["C", "2i", 0.2773, 0.709, 0.7564], ["C", "2i", 0.2909, 0.7523, 0.3897], ["C", "2i", 0.3129, 0.9615, 0.6929], ["C", "2i", 0.3293, 0.2221, 0.9465], ["C", "2i", 0.3314, 0.5494, 0.7557], ["C", "2i", 0.3752, 0.7634, 0.0602], ["C", "2i", 0.3875, 0.8043, 0.686], ["C", "2i", 0.4744, 0.6951, 0.2942], ["C", "2i", 0.4844, 0.7921, 0.1433], ["O", "2i", 0.2098, 0.6537, 0.4559], ["O", "2i", 0.2267, 0.8881, 0.4008], ["O", "2i", 0.4503, 0.2442, 0.3841], ["N", "2i", 0.159, 0.3773, 0.5788], ["N", "2i", 0.4871, 0.4678, 0.7016], ["H", "2i", 0.0245, 0.6969, 0.8855], ["H", "2i", 0.0976, 0.0277, 0.1035], ["H", "2i", 0.0889, 0.1403, 0.7696], ["H", "2i", 0.2281, 0.495, 0.8052], ["H", "2i", 0.2466, 0.2057, 0.8882], ["H", "2i", 0.2417, 0.77, 0.1229], ["H", "2i", 0.2666, 0.332, 0.9832], ["H", "2i", 0.3326, 0.1366, 0.0431], ["H", "2i", 0.3682, 0.846, 0.9621], ["H", "2i", 0.3949, 0.0349, 0.6375], ["H", "2i", 0.4338, 0.6507, 0.0287], ["H", "2i", 0.426, 0.9079, 0.1679], ["H", "2i", 0.4337, 0.2859, 0.6577], ["S", "2i", 0.125, 0.4976, 0.2067]], "relaxed_in": "r²SCAN+rVV10", "starting_structure": "a measured one from the Crystallography Open Database"}, "values": {"gap_slope_with_pressure_meV_per_GPa": -36.6, "gap_slope_with_log_volume_eV": 0.52, "least_direct_gap_slope_with_log_volume_eV": 0.5, "log_moment_slope_with_log_volume": null, "hydrostatic_bulk_modulus_GPa": 14.3}, "ground_state": {"method": "r²SCAN+rVV10", "program": "dft", "energy_above_hull_meV_per_atom": 183, "band_gap_eV": 1.63, "magnetic_order": "ferromagnetic", "kind_of_order_is_decided_in_this_method": false}, "notes_on_the_results": {"notes": ["With 2% less and more volume (steps of 0.02 in ln V), and the shape and atoms relaxed, in the same magnetic order, the pressure changes by +0.31 and −0.26 GPa, which is a bulk modulus of 14.3 GPa. Each 1% of volume changes a by 0.35%, b by 0.19% and c by 0.57%, and the angles too.", "The r²SCAN+rVV10 gap changes by −11 meV when squeezed and by +10 meV when stretched, so dE/d ln V is 0.52 eV and dE/dP is −36.6 meV per GPa.", "The least direct gap changes by −11 meV when squeezed and by +9 meV when stretched, so its dE/d ln V is 0.50 eV and its dE/dP is −35.0 meV per GPa.", "The moments are too weak for a slope, at 0.035 μB per atom. From the squeezed cell to the stretched one, the integral of the spin density's size is 0.035, 0.035 and 0.035 μB per atom.", "A slope of under 1 eV in the volume is within the method's error, so even its sign is unsure.", "The remaining notes are on the crystal's structure and ground state.", "The magnetic order is undecided, since the lowest states are too close to rank with confidence."]}, "run_times": {"this_property": ["r²SCAN+rVV10 relaxation in a fixed cell, 11 runs (68 atoms, 60 k-points, spin-polarised): from 65 s (1 step) to 5.3 min (12 steps) on 16 vCPUs (AMD EPYC), summing to 36 min.", "r²SCAN+rVV10 single point with band energies, 3 runs (68 atoms, 60 k-points, bands at 68 k-points, spin-polarised): 89 s to 1.8 min each on 16 vCPUs (AMD EPYC), summing to 5.0 min.", "Together these used 11 vCPU-hours."]}}